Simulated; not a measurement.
{"material": "amorphous Zr₅₇Ba₃₃Ti₁₀ oxide", "family": "optical oxide films and glasses", "design": {"base": "Zr", "second": "Ti", "second_percent": 10, "third": "Ba", "third_percent": 33, "fourth": null, "fourth_percent": 0}, "nominal_atomic_percent": {"Ba": 12.36, "O": 62.55, "Ti": 3.75, "Zr": 21.35}, "method": "One cell of this glass, which learned potentials quenched from the melt and DFT then relaxed. One cell's values scatter about the glass's. Springs kept the hot anions from pairing. So fast a quench leaves more disorder than a real glass has, and the composition may really crystallise or unmix. VASP then calculated the cells in r²SCAN+rVV10 at one k-point, without spin. A cell counts as relaxed if no force is over 0.15 eV/Å. A learned potential proposes how the ions follow a strain or a field, and directions in which it slides are pinned. That can leave one cell's modulus a fifth too high. The moduli are Voigt's averages, an upper bound. Neighbours are counted within 1.32 times the cation's usual distance to its three nearest anions, and their means are over the cations. The mean bond length averages each kind of bond's median. The formation energy is from the elements' crystals and molecules, whose runs had their own cutoff and k-meshes, with no correction. The electrons' responses are plain r²SCAN's. The spectrum is of independent electrons on a finer mesh, with the empty bands raised by HSE06's shift. Tauc's line is fitted where α is 30,000 to 200,000 per cm, and no gap is given where it ends well below the cells' lowest transitions. The index is at 633 nm, from ε∞ in a finite field, with that spectrum's dispersion.", "check_against_measurements": {"summary": "Against measurements on dense films and bulk glasses of oxides and oxynitrides, this method's mean error, and its root-mean-square error in a change, were: density 1% low and 5% (45 cases); Young's modulus 18% low and 21% (29 cases); index 1% high and 3% (34 cases); dielectric constant κ 3% low and 37% (76 cases); Tauc gap 13% low and 23% (31 cases, and 1 with no value). Over amorphous materials of all sorts, they were 1% high and 2% for 50 bond lengths, and 1% high and 13% for 53 coordination numbers. No formation energy or thermal conductivity was compared.", "properties": {"density": {"bar": "met", "least_change_taken_as_resolved": "12%"}, "Young's modulus": {"bar": "missed, with an error in a change of 21% (23% among films), against a bar of 11% and 64% for predicting no change", "least_change_taken_as_resolved": "26%"}, "refractive index": {"bar": "missed, with an error in a change of 4.1% among films, against a bar of 3.5% and 19% for predicting no change", "least_change_taken_as_resolved": "7%"}, "dielectric constant κ": {"bar": "missed, with an error in a change of 37% (45% among films), against a bar of 15% and 90% for predicting no change", "least_change_taken_as_resolved": "57%"}, "Tauc gap": {"bar": "missed, with an error in a change of 23%, against a bar of 9% and 39% for predicting no change", "least_change_taken_as_resolved": "26%"}, "mean bond length": {"bar": "missed, with an error in a change of 2.7% among films, against a bar of 2% and 22% for predicting no change", "least_change_taken_as_resolved": "4%"}, "mean coordination number": {"bar": "missed, with an error in a change of 13% (15% among films), against a bar of 10% and 69% for predicting no change", "least_change_taken_as_resolved": "17%"}}}, "known_limit": "In the comparison with measurements, five of nine films with much La or Zr had a calculated κ of 1.6 to 1.8 times the measured one, though two of LaLuO₃ had a third too little. So a rise in κ that comes from adding either may not be real.", "atoms_in_the_cell": {"Ba": 12, "O": 62, "Ti": 4, "Zr": 21}, "density_g_per_cm3": 5.167, "mean_coordination": 6.432, "mean_bond_length_angstrom": 2.335, "formation_energy_ev_per_atom": -3.506, "static_dielectric_constant": 19.274, "refractive_index": 2.029, "tauc_gap_ev": 4.738, "electronic_dielectric_constant": 3.98, "hse06_gap_between_levels_at_gamma_ev": 4.839, "failures": ["It gave no elastic constants. They came out unstable, which this method's noise can cause."], "structure_from_the_learned_potential": {"cubic_cell_side_angstrom": 11.544, "positions_angstrom": {"Ba": [[5.835, 6.615, 2.36], [1.243, 11.457, 5.442], [0.737, 2.545, 10.169], [8.408, 4.248, 0.896], [5.048, 11.292, 11.081], [10.105, 4.851, 8.019], [1.813, 4.366, 5.485], [8.133, 2.23, 4.905], [7.19, 2.55, 9.375], [1.545, 6.461, 1.881], [4.503, 1.443, 4.387], [1.422, 10.102, 10.391]], "O": [[8.456, 7.007, 0.495], [5.901, 7.33, 7.529], [2.649, 0.669, 9.731], [8.081, 4.769, 9.868], [10.738, 6.139, 4.778], [3.009, 10.04, 4.194], [11.171, 2.276, 0.831], [7.833, 5.394, 6.829], [6.627, 9.831, 9.64], [2.643, 3.139, 7.711], [8.498, 7.444, 9.265], [11.076, 0.131, 9.41], [4.497, 7.913, 5.486], [7.798, 1.147, 2.437], [6.548, 6.538, 4.897], [3.909, 5.904, 0.524], [10.082, 0.379, 5.691], [2.245, 4.76, 9.974], [2.573, 2.915, 1.084], [3.395, 0.647, 6.547], [1.607, 6.963, 4.618], [8.69, 4.972, 3.687], [7.841, 1.031, 7.293], [0.832, 6.218, 7.463], [10.818, 10.981, 0.555], [9.33, 9.3, 10.679], [4.664, 8.883, 0.595], [8.871, 10.802, 8.78], [9.449, 10.635, 2.9], [6.013, 6.999, 10.435], [1.978, 10.005, 1.583], [1.992, 7.608, 10.969], [5.775, 4.565, 8.103], [3.504, 7.761, 2.947], [11.367, 9.279, 4.218], [4.001, 5.301, 6.448], [11.202, 5.756, 10.638], [5.813, 3.78, 0.911], [3.421, 6.718, 8.809], [8.095, 9.43, 6.776], [10.019, 2.441, 8.48], [0.209, 0.49, 2.794], [2.198, 8.617, 6.554], [0.58, 4.306, 3.046], [2.163, 2.125, 4.03], [7.244, 9.867, 0.908], [11.216, 8.215, 1.204], [8.437, 8.272, 4.487], [9.839, 7.267, 6.83], [5.867, 9.097, 3.396], [3.845, 9.208, 9.4], [5.421, 9.906, 6.788], [5.897, 3.682, 5.231], [11.287, 8.115, 9.362], [4.427, 3.143, 9.829], [10.538, 3.578, 5.578], [10.887, 9.575, 6.759], [8.807, 0.993, 11.342], [7.416, 10.783, 4.707], [5.525, 0.668, 8.708], [9.981, 2.684, 3.048], [5.09, 11.382, 2.279]], "Ti": [[2.935, 8.252, 4.738], [10.449, 4.305, 3.986], [9.741, 11.187, 10.608], [5.838, 5.185, 6.139]], "Zr": [[7.369, 8.55, 10.993], [0.236, 7.624, 6.029], [9.832, 0.715, 7.679], [4.131, 8.348, 7.568], [0.028, 9.983, 2.278], [10.23, 7.464, 11.207], [7.105, 10.796, 2.67], [4.015, 7.591, 10.758], [8.69, 6.411, 5.207], [9.818, 1.021, 1.823], [9.479, 10.05, 4.988], [3.864, 9.697, 2.367], [7.015, 6.107, 8.834], [1.059, 2.423, 2.38], [9.622, 8.828, 8.236], [6.452, 8.755, 5.319], [3.676, 1.414, 8.279], [4.056, 3.935, 0.139], [6.85, 10.824, 7.891], [3.734, 4.646, 8.425], [1.236, 6.473, 9.487]]}}, "structure_relaxed_by_dft": {"cubic_cell_side_angstrom": 11.512, "positions_angstrom": {"Ba": [[5.875, 6.593, 2.316], [1.221, 11.431, 5.423], [0.708, 2.578, 10.139], [8.384, 4.189, 0.906], [5.017, 11.302, 11.062], [10.079, 4.85, 7.991], [1.804, 4.327, 5.467], [8.125, 2.221, 4.887], [7.149, 2.549, 9.42], [1.54, 6.44, 1.882], [4.492, 1.345, 4.445], [1.401, 10.076, 10.362]], "O": [[8.394, 6.992, 0.512], [5.905, 7.347, 7.485], [2.637, 0.696, 9.784], [8.086, 4.76, 9.818], [10.717, 6.118, 4.743], [3.012, 10.024, 4.173], [11.137, 2.26, 0.813], [7.813, 5.351, 6.784], [6.595, 9.822, 9.614], [2.58, 3.152, 7.708], [8.491, 7.404, 9.243], [11.042, 0.12, 9.387], [4.482, 7.903, 5.483], [7.786, 1.165, 2.422], [6.525, 6.507, 4.873], [3.902, 5.908, 0.556], [10.052, 0.375, 5.691], [2.3, 4.766, 10.003], [2.549, 2.923, 1.081], [3.325, 0.636, 6.59], [1.614, 6.929, 4.604], [8.666, 4.95, 3.637], [7.822, 1.077, 7.292], [0.852, 6.177, 7.435], [10.752, 10.913, 0.557], [9.292, 9.258, 10.616], [4.761, 8.839, 0.587], [8.825, 10.799, 8.756], [9.421, 10.605, 2.921], [5.988, 6.966, 10.378], [1.982, 9.925, 1.561], [1.992, 7.595, 10.946], [5.756, 4.549, 8.068], [3.527, 7.724, 2.947], [11.335, 9.229, 4.214], [3.993, 5.278, 6.406], [11.18, 5.709, 10.614], [5.802, 3.774, 0.82], [3.408, 6.722, 8.769], [8.066, 9.395, 6.774], [10.035, 2.46, 8.489], [0.226, 0.459, 2.763], [2.186, 8.608, 6.544], [0.587, 4.298, 3.032], [2.157, 2.101, 4.027], [7.285, 9.911, 0.888], [11.161, 8.166, 1.19], [8.406, 8.247, 4.472], [9.807, 7.242, 6.796], [5.869, 9.074, 3.379], [3.829, 9.211, 9.395], [5.399, 9.913, 6.752], [5.876, 3.63, 5.196], [11.258, 8.063, 9.327], [4.403, 3.123, 9.766], [10.504, 3.574, 5.569], [10.861, 9.544, 6.753], [8.778, 1.018, 11.294], [7.39, 10.772, 4.726], [5.491, 0.68, 8.671], [10.012, 2.652, 3.05], [5.082, 11.35, 2.278]], "Ti": [[2.927, 8.229, 4.717], [10.427, 4.296, 3.968], [9.694, 11.158, 10.576], [5.831, 5.136, 6.103]], "Zr": [[7.313, 8.545, 10.976], [0.239, 7.601, 6.007], [9.81, 0.745, 7.675], [4.108, 8.364, 7.545], [0.024, 9.928, 2.271], [10.165, 7.411, 11.164], [7.096, 10.774, 2.671], [4.013, 7.571, 10.733], [8.667, 6.383, 5.173], [9.795, 1.006, 1.808], [9.445, 10.021, 4.989], [3.875, 9.654, 2.357], [7.002, 6.094, 8.786], [1.044, 2.408, 2.379], [9.583, 8.815, 8.212], [6.434, 8.724, 5.32], [3.637, 1.441, 8.31], [4.002, 3.942, 0.105], [6.826, 10.826, 7.87], [3.713, 4.65, 8.381], [1.233, 6.466, 9.463]]}}, "run_times": ["melt and quench on the learned potential PET-MAD-S 1.6 (with VASP's single points, to correct its pressure), 6 runs (99 to 101 atoms): 4,498 to 5,529 s each on 4 vCPUs (AMD EPYC, Intel Xeon).", "r²SCAN+rVV10 relaxation in VASP, 6 runs (99 to 101 atoms): 421 to 1,488 s each on 16 vCPUs (AMD EPYC, Intel Xeon).", "r²SCAN response to a field in VASP, 4 runs (99 to 101 atoms): 1,454 to 3,040 s each on 16 vCPUs (AMD EPYC, Intel Xeon).", "r²SCAN+rVV10 force constants in VASP, 4 runs (99 to 101 atoms): 567 to 890 s each on 16 vCPUs (AMD EPYC, Intel Xeon).", "r²SCAN+rVV10 elastic constants in VASP, 5 runs (99 to 101 atoms): 1,231 to 2,272 s each on 16 vCPUs (AMD EPYC).", "HSE06 levels in VASP, 4 runs (99 to 101 atoms): 367 to 484 s each on 16 vCPUs (AMD EPYC).", "r²SCAN optical spectrum in VASP, 4 runs (99 to 101 atoms): 1,038 to 1,619 s each on 16 vCPUs (AMD EPYC).", "r²SCAN+rVV10 elastic constants in VASP, with no result: 1,868 s on 16 vCPUs (AMD EPYC)."]}